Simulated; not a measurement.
{"formula": "Ag2AuF6", "space_group": "C2/c", "property": "orbital make-up of the electronic states", "method": {"name": "r²SCAN, with Löwdin's projections of the states", "program": "our DFT code", "known_error": "In our tests on 61 crystals, our DFT code and VASP agreed within 0.05 eV on a centre and 1 point on a share nine times in ten, but another choice of orbitals often changes a share by 10 to 60% of itself, and typically moves a centre by 0.1 eV, or by 0.3 for an early metal's d and 0.7 for a metal's p."}, "notes": ["Our DFT code projects the states on free atoms' orbitals, made orthogonal by Löwdin's method, and our own script averages over energy, so counts and shares are approximate.", "A shell's centre is the mean energy of the middle 80% of its filled states, over all its element's atoms, and its marks are the means around their 10% and 90% points. Its count includes its share of the bonds, so a formally empty shell has one too.", "What a shell has below the lowest energy that is counted, as in the 2s bands of N, O and F, is left out, so its count can be short.", "Energies are from the Fermi level, and states are counted down to −12 eV. A shell may have gaps between its marks, so its centre is a mean and needn't be a level. Weight in a distant band can pull a mark far out, and the centre too.", "Densities of states are of both spins, and are converged to about 5%, except beside narrow peaks and in dips. Those at the Fermi level are averaged over about 0.1 eV, so beside a steep edge they take in its tail.", "The rest of the states lies in shells that aren't named, such as most elements' outer s, or in no orbital, as between the atoms. Most metals' empty p shells aren't projected on, so their neighbours' counts and shares take in part of that weight.", "These states are calculated without spin–orbit coupling, which would split Au 5d.", "The remaining notes are on the crystal's structure and ground state.", "Without a U, r²SCAN can turn an insulating oxide or halide with moments into a metal.", "r²SCAN can give a metal moments that are too large, or that the real one lacks, and can choose the wrong order."], "caution": "The crystal's structure or ground state is in some doubt; see the notes after the results.", "structure": {"cell": {"a": 9.197, "b": 14.345, "c": 4.325, "beta": 85.42}, "sites": [["Ag", "8f", 0.1447, 0.0963, 0.4823], ["Au", "4e", 0, 0.3527, 0.25], ["F", "8f", 0.1131, 0.2601, 0.4467], ["F", "8f", 0.1186, 0.4425, 0.4507], ["F", "8f", 0.1167, 0.0854, 0.9877]], "relaxed_in": "r²SCAN", "starting_structure": "a calculated one from the Alexandria database"}, "values": {"filled_shells": {"Ag 4d": {"electrons_per_atom": 9.6, "centre_eV": -1.93, "lower_mark_eV": -4.4, "upper_mark_eV": -0.8}, "Au 5d": {"electrons_per_atom": 8.6, "centre_eV": -3.83, "lower_mark_eV": -6.9, "upper_mark_eV": -1.4}, "F 2p": {"electrons_per_atom": 5.6, "centre_eV": -3.9, "lower_mark_eV": -6.1, "upper_mark_eV": -1.4}}, "states_at_the_fermi_level_per_eV_per_atom": 0.14, "mean_states_per_eV_per_atom_in_ranges_from_the_fermi_level": {"−1.5 to 0 eV": 0.84, "−0.3 to 0 eV": 0.15, "0 to 0.3 eV": 0.17, "0 to 1.5 eV": 0.074}, "shares_at_the_fermi_level_percent": {"Ag 4d": 66, "F 2p": 30, "Au 5d": 1, "the rest": 2}, "states_at_the_fermi_level_per_eV_per_atom_of_its_element": {"Ag 4d": 0.41, "Au 5d": 0.019, "F 2p": 0.063}}, "ground_state": {"method": "r²SCAN", "program": "our DFT code", "energy_above_hull_meV_per_atom": 70, "magnetic_order": "antiferromagnetic", "kind_of_order_is_decided_in_this_method": false}, "notes_on_the_results": {"notes": ["Within 1.5 eV of the Fermi level the density of states, per eV and atom and averaged over about 0.1 eV, is highest (2.01) at −1.35 eV. It stays above half of that from −2.23 to −1.18 eV, which reaches beyond those 1.5 eV. Within 1.5 eV of the Fermi level it is lowest (0.000) at +1.20 eV.", "The remaining notes are on the crystal's structure and ground state.", "The magnetic order is undecided, since the lowest states are too close to rank with confidence."]}, "run_times": {"this_property": ["Our DFT code, r²SCAN single point with density of states (18 atoms, 200 k-points, 1,215-point k-mesh for the density of states, spin-polarised): 4.4 min on 16 vCPUs (AMD EPYC)."]}}